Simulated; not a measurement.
{"formula": "LaMnSbO", "space_group": "P4/nmm", "property": "Bader charges", "method": {"name": "r²SCAN, with Bader's analysis of the density", "program": "our DFT code", "known_error": "In our tests on over 100 crystals, our DFT code's and VASP's mean charges of an element differed by 0.01 e in the median, and by about 0.3 e at most, in perchlorates, where our DFT code's match a calculation with all the electrons."}, "notes": ["A Bader charge is not an oxidation state: in a salt it's usually smaller, and in an alloy it also counts how the atoms share the space.", "Our own script averages the atoms' charges, and gives any maximum of the density on a bond between two like atoms of a non-metal or metalloid to those atoms.", "The values leave out spin–orbit coupling.", "The remaining notes are on the crystal's structure and ground state.", "r²SCAN can choose the wrong magnetic order, or give one to a crystal that really has none."], "caution": "The crystal's structure or ground state is in some doubt; see the notes after the results.", "structure": {"origin_choice": 2, "cell": {"a": 4.246, "c": 9.614}, "sites": [["La", "2c", 0.25, 0.25, 0.3812], ["Mn", "2a", 0.75, 0.25, 0], ["Sb", "2c", 0.25, 0.25, 0.8221], ["O", "2b", 0.75, 0.25, 0.5]], "relaxed_in": "r²SCAN", "starting_structure": "a calculated one from the Materials Project"}, "values": {"mean_charges_e": {"La": 2.01, "Mn": 0.64, "Sb": -1.28, "O": -1.36}, "mean_basin_volumes_Å3": {"La": 20.6, "Mn": 15.5, "Sb": 36.7, "O": 14.0}}, "ground_state": {"method": "r²SCAN", "program": "our DFT code", "energy_above_hull_meV_per_atom": 0, "magnetic_order": "antiferromagnetic"}, "notes_on_the_results": {"notes": ["The remaining notes are on the crystal's structure and ground state.", "Without a U, the gap in r²SCAN of a compound with moments on an open d shell can be several times too narrow."]}, "run_times": {"this_property": ["Our DFT code, r²SCAN single point with Bader charges (8 atoms, 216 k-points, spin-polarised): 42 s on 4 vCPUs (AMD EPYC)."]}}